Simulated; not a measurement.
{"formula": "Mn4GaAl", "space_group": "P-1", "property": "surface energy and work function", "of": {"face": "(0 0 1)", "terminations": ["Mn2Al, with Mn2Ga at 2.25 Å beneath it as cut", "Mn2Ga, with Mn2Al at 2.25 Å beneath it as cut"]}, "method": {"name": "r²SCAN on a slab", "program": "dft", "known_error": "In our r²SCAN tests on four faces of Fe and Ni, work functions were 0.25 to 1.0 eV too low, and Fe's mean surface energy matched measurement; other magnets' are untested."}, "notes": ["The slab was started in the crystal's magnetic order, and no other was tried at the face.", "The surface stress is rough: in our test on one face of a metal, it went from 0.8 to 1.9 N/m with the mesh and the thickness.", "The moments are sizes, for each element's outermost atoms, however deep those lie. Each is within a sphere whose radius is about 0.4 of its atom's shortest bond, so a change in that bond at the face changes the value by that alone.", "The cut breaks 20.9 Mn–Mn (2.63 to 2.89 Å), 10.4 Mn–Al (2.69 to 2.83 Å), 10.4 Mn–Ga (2.65 to 2.85 Å) and 5.2 Ga–Al (2.76 Å) bonds per nm², for the two new faces together.", "The slab's two sides differ, so its energy and stress are their means, and any pair of numbers is in the order of the terminations.", "The slab is bare and stoichiometric. A learned potential (PET-OMat) chose its cut and starting positions, from which r²SCAN relaxed it, with its middle held. A reconstruction may have been missed, and no other thickness was tried.", "The remaining notes are on the crystal's structure and ground state.", "r²SCAN can give a metal moments that are too large, or that the real one lacks, and can choose the wrong order.", "r²SCAN's large moments on Mn made several metals' volumes over 5% too large in our tests."], "values": {"mean_surface_energy_J_per_m2": 1.36, "work_function_eV": [4.38, 4.34], "mean_tensile_surface_stress_averaged_over_directions_N_per_m": 1.4, "outer_atoms_move_out_from_slab_middle_A": [{"Mn": 0.0, "Al": 0.12}, {"Mn": -0.02, "Ga": 0.17}], "moment_within_spheres_of_topmost_atoms_μB": [{"Mn": 3.79}, {"Mn": 3.85}], "their_moment_within_spheres_in_the_crystal_μB": [{"Mn": 3.57}, {"Mn": 3.61}]}, "structure": {"cell": {"a": 4.478, "b": 4.829, "c": 4.834, "alpha": 95.97, "beta": 105.21, "gamma": 117.47}, "sites": [["Mn", "2i", 0.1708, 0.8394, 0.5019], ["Mn", "2i", 0.3268, 0.6617, 0.9913], ["Ga", "1a", 0, 0, 0], ["Al", "1h", 0.5, 0.5, 0.5]], "relaxed_in": "r²SCAN", "starting_structure": "a calculated one from the Alexandria database", "slab": {"atoms": 48, "thickness_A": 18.0, "surface_cell": {"a": 4.48, "b": 8.57, "gamma": 90.1}}}, "ground_state": {"method": "r²SCAN", "program": "dft", "energy_above_hull_meV_per_atom": 33, "magnetic_order": "antiferromagnetic"}, "notes_on_the_results": {"notes": ["The remaining notes are on the crystal's structure and ground state.", "The crystal's relaxation began in space group Cmmm with 6 atoms in the primitive cell, and didn't keep that symmetry."]}, "run_times": {"this_property": ["The learned potential PET-OMat, first guess at the structure, which DFT may not use (12 atoms): 10 s on 4 vCPUs (AMD EPYC).", "The learned potential PET-OMat, screening and relaxations of candidate slabs, 5 runs: from 43 s (at most 96 atoms, 1 face) to 3.5 min (at most 96 atoms, 17 faces) on 16 vCPUs, summing to 7.4 min.", "r²SCAN relaxation in a fixed cell, 4 runs (spin-polarised, cell with vacuum): from 2.0 min (36 atoms, 35 k-points, 6 steps) to 4.4 min (96 atoms, 20 k-points, 7 steps) on 16 vCPUs (AMD EPYC), summing to 12 min.", "r²SCAN single point, 8 runs (spin-polarised): from 42 s (12 atoms, 1,365 k-points) to 3.9 min (96 atoms, 42 k-points, cell with vacuum) on 16 vCPUs (AMD EPYC), summing to 16 min.", "Together these used 9.4 vCPU-hours.", "These runs were for 4 cuts of its faces together."]}}